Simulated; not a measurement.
{"formula": "WSb2O6", "space_group": "P2_1", "property": "relaxed structure and formation energy", "method": {"name": "r²SCAN", "program": "our DFT code", "known_error": "On oxides and halides in our tests, it missed measured formation enthalpies by 0.07 eV per atom and volumes by 1% on average. Its competing phases and elements may have used any of our builds. Put on one zero, their energies agreed within 0.13 meV per atom in nine of ten, but about one magnetic run in fifty ended in another state."}, "notes": ["A learned potential took the relaxation's first steps, and DFT finished it. No distortion of lower symmetry was looked for, except any that an order of spins or orbitals brings, so the crystal may be unstable against one.", "The values with spin–orbit coupling rest on a further run, with no atom moved. All the others leave it out. In our tests on six compounds, our DFT code and VASP differed by 0.01 eV per atom on average in the coupling's effect on the formation energy.", "The hull is built from a list of measured and predicted phases of these elements, in the same method. Most of those were relaxed by a learned potential and then loosely by DFT, which in a few left the potential's cell as it was.", "In our tests the cohesive energies of 22 transition metals missed by 0.4 eV per atom on average, and a compound carries its elements' errors in proportion.", "A label such as Sb1 counts that element's sites, in the structure's order.", "The formation energy is relative to bcc W, rhombohedral Sb and O₂ molecules.", "The relaxed crystal is itself among the listed phases, one from the Materials Project.", "The gap in r²SCAN is typically 20 to 30% too narrow, by our tests."], "structure": {"cell": {"a": 5.578, "b": 4.989, "c": 9.289, "beta": 96.79}, "sites": [["W", "2a", 0.2432, 0, 0.4904], ["Sb", "2a", 0.1155, 0.5091, 0.1679], ["Sb", "2a", 0.3862, 0.4025, 0.8311], ["O", "2a", 0.0331, 0.6838, 0.5588], ["O", "2a", 0.1108, 0.2736, 0.9338], ["O", "2a", 0.2337, 0.8064, 0.3153], ["O", "2a", 0.2699, 0.096, 0.6877], ["O", "2a", 0.3861, 0.6452, 0.0618], ["O", "2a", 0.463, 0.2372, 0.443]], "relaxed_in": "r²SCAN", "before_relaxation": {"source": "a calculated one from the Materials Project", "space_group": "P2_1", "cell": {"a": 5.558, "b": 4.975, "c": 9.254, "beta": 96.47}, "sites": [["W", "2a", 0.244, 0, 0.4914], ["Sb", "2a", 0.1132, 0.5123, 0.1665], ["Sb", "2a", 0.3887, 0.4119, 0.8319], ["O", "2a", 0.035, 0.688, 0.5594], ["O", "2a", 0.11, 0.282, 0.9356], ["O", "2a", 0.2362, 0.8122, 0.3128], ["O", "2a", 0.2674, 0.1051, 0.6888], ["O", "2a", 0.3876, 0.6488, 0.0605], ["O", "2a", 0.4653, 0.2421, 0.442]]}}, "values": {"formation_energy_eV_per_atom": -1.83, "energy_above_hull_meV_per_atom": 0, "cohesive_energy_eV_per_atom": 5.18, "band_gap_eV": 2.05, "gap_is_direct": false, "least_direct_gap_eV": 2.08, "density_g_per_cm3": 6.77, "volume_Å3_per_atom": 14.26, "magnetic_order": "none", "formation_energy_with_spin_orbit_eV_per_atom": -1.815, "band_gap_with_spin_orbit_eV": 1.98, "least_direct_gap_with_spin_orbit_eV": 2.05, "dimensions_of_bonding": 3, "is_polar": true, "nearest_neighbours_Å": {"W–O": 1.8, "Sb–O": 1.99}, "neighbours": {"W": "6 O at 1.80 to 2.13 Å [WO₆ octahedron, uneven bonds, angles 83 to 101°]", "Sb1 and Sb2": "5 O (3 at 1.99 to 2.08 and 2 at 2.46 to 2.70 Å) [more O from 3.20 Å]", "O1 and O6": "2 W (1 at 1.80 to 1.81 and 1 at 2.11 to 2.13 Å) (142 to 149° apart)", "O2 and O5": "3 Sb (2 at 1.99 to 2.02 and 1 at 2.46 to 2.47 Å, the nearest two 116 to 118° apart)", "O3 and O4": "1 W at 1.88 to 1.89 Å and 2 Sb (1 at 2.07 to 2.08 and 1 at 2.69 to 2.70 Å)"}, "shortest_distances_of_other_pairs_Å": {"Sb–Sb": 3.4, "W–W": 3.71, "W–Sb": 3.75}, "lowest_mixture_of_other_formulas": [{"formula": "Sb2O3", "space_group": "Fd-3m", "share_of_atoms": 0.556, "formation_energy_eV_per_atom": -1.406, "structure_is_from": "the Materials Project"}, {"formula": "WO3", "space_group": "Pbcn", "share_of_atoms": 0.444, "formation_energy_eV_per_atom": -2.313, "structure_is_from": "the Materials Project"}], "energy_above_that_mixture_meV_per_atom": -21}, "measured": ["Measured on Sb2WO6 (P-1): band gap 2.42 eV (nanostructure, UV-vis absorption edge of a suspension).", "Measured on Sb2WO6 (P-1): band gap 2.38 eV (nanostructure, UV-vis absorption edge of a suspension).", "Measured on (SbO)2WO4 (tungstibite, P21212): density 6.9 g/cm³ (single crystal).", "Measured on Sb2WO6 (P-1): volume 14.04 Å³/atom (295 K, diffraction)."], "notes_on_the_results": {"notes": ["Through its 6 O, W shares corners with 4 W (W–O–W 142 to 149°) and 4 Sb. Through its 5 O, each Sb shares edges with 3 Sb, and corners with 2 W and 2 Sb (Sb–O–Sb 132 to 133°).", "The strongest bonds, judged by their lengths, form a three-dimensional network, which would be layers without the Sb–O bonds of 2.46 Å or more.", "Another structure of this formula, in space group P-1, lies 1 meV per atom below the crystal, which counts as a tie, and has nearly the same volume.", "No moments survive from a start with parallel spins.", "The band gap is indirect, from Γ to the zone-boundary point k = (0, 0, 0.5). The least direct gap lies at Γ. Here k is in the reciprocal axes of the conventional cell."]}, "run_times": {"relaxation_and_ground_state": ["The learned potential PET-MAD, first guess at the structure, which DFT may not use (18 atoms): 14 s on 4 vCPUs (Intel Xeon).", "Our DFT code, r²SCAN single point, 3 runs (18 atoms): from 18 s (36 k-points, spin-polarised) to 44 s (150 k-points) on 4 vCPUs (Intel Xeon), summing to 85 s.", "Our DFT code, r²SCAN relaxation (18 atoms, 36 k-points, 8 steps): 45 s on 4 vCPUs (Intel Xeon Platinum 8488C).", "Our DFT code, r²SCAN single point with band energies, 2 runs (18 atoms, 36 k-points): 21 s (bands at 20 k-points) and 70 s (bands at 92 k-points) on 4 vCPUs (Intel Xeon).", "Our DFT code, r²SCAN+SOC single point with band energies (18 atoms, 24 k-points, bands at 14 k-points): 44 s on 4 vCPUs (AMD EPYC 9R45).", "Together these used 19 vCPU-minutes."]}}